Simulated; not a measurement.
{"formula": "CaZn2Ga", "space_group": "Amm2", "property": "relaxed structure and formation energy", "method": {"name": "r²SCAN", "program": "dft", "known_error": "On alloys and other crystals with few anions or none in our tests, it missed measured formation enthalpies by 0.05 eV per atom and volumes by 1.5% on average. Its competing phases and elements may have used any of our builds. Put on one zero, their energies agreed within 0.13 meV per atom in nine of ten, but about one magnetic run in fifty ended in another state."}, "notes": ["A learned potential took the relaxation's first steps, and DFT finished it. No distortion of lower symmetry was looked for, except any that an order of spins or orbitals brings, so the crystal may be unstable against one.", "The hull is built from a list of measured and predicted phases of these elements, in the same method. Most of those were relaxed by a learned potential and then loosely by DFT, which in a few left the potential's cell as it was.", "The states at the Fermi level are averaged over about 0.1 eV.", "A label such as Ca1 counts that element's sites, in the structure's order.", "The formation energy is relative to fcc Ca, hcp Zn and α-Ga.", "Our list of phases has no other structure of this formula, so none was compared."], "structure": {"cell": {"a": 6.746, "b": 4.361, "c": 10.272}, "sites": [["Ca", "2a", 0, 0, 0], ["Ca", "2b", 0.5, 0, 0.1698], ["Zn", "2a", 0, 0, 0.2942], ["Zn", "2b", 0.5, 0, 0.8743], ["Zn", "4c", 0.1874, 0, 0.7139], ["Ga", "4c", 0.3076, 0, 0.4621]], "relaxed_in": "r²SCAN", "before_relaxation": {"source": "a calculated one from the Alexandria database", "space_group": "Amm2", "cell": {"a": 6.842, "b": 4.387, "c": 10.425}, "sites": [["Ca", "2a", 0, 0, 0], ["Ca", "2b", 0.5, 0, 0.1671], ["Zn", "2a", 0, 0, 0.2927], ["Zn", "2b", 0.5, 0, 0.8728], ["Zn", "4c", 0.1886, 0, 0.7131], ["Ga", "4c", 0.3069, 0, 0.4603]]}}, "values": {"formation_energy_eV_per_atom": -0.361, "energy_above_hull_meV_per_atom": 44, "cohesive_energy_eV_per_atom": 2.33, "band_gap_eV": 0.0, "states_at_fermi_level_per_eV_per_atom": 0.32, "unenhanced_sommerfeld_coefficient_mJ_per_K2_per_mol_of_atoms": 0.74, "density_g_per_cm3": 5.29, "volume_Å3_per_atom": 18.89, "magnetic_order": "none", "dimensions_of_bonding": 3, "is_polar": true, "nearest_neighbours_Å": {"Zn–Zn": 2.53, "Ga–Ga": 2.6, "Ca–Zn": 3.02}, "neighbours": {"Ca1": "11 Zn at 3.02 to 3.61 Å, 4 Ga at 3.04 Å and 2 Ca at 3.80 Å", "Ca2": "7 Zn (2 at 3.03, 1 at 3.04 and 4 at 3.07 Å), 6 Ga (2 at 3.27 and 4 at 3.32 Å) and 2 Ca at 3.80 Å [2 more Zn at 3.61 Å]", "Zn1": "4 Zn at 2.65 Å, 2 Ga at 2.70 Å and 3 Ca (1 at 3.02 and 2 at 3.04 Å)", "Zn2": "2 Zn at 2.68 Å, 4 Ga at 2.69 Å and 3 Ca (2 at 3.03 and 1 at 3.04 Å)", "Zn3": "4 Zn (1 at 2.53, 2 at 2.65 and 1 at 2.68 Å), 1 Ga at 2.71 Å and 5 Ca (2 at 3.07, 1 at 3.20 and 2 at 3.34 Å)", "Ga": "1 Ga at 2.60 Å, 4 Zn (2 at 2.69, 1 at 2.70 and 1 at 2.71 Å) and 5 Ca (2 at 3.04, 1 at 3.27 and 2 at 3.32 Å)"}, "lowest_mixture_of_other_formulas": [{"formula": "CaZn5", "space_group": "P6/mmm", "share_of_atoms": 0.5, "formation_energy_eV_per_atom": -0.263, "structure_is_from": "the Materials Project"}, {"formula": "Ca2ZnGa3", "space_group": "Cm", "share_of_atoms": 0.5, "formation_energy_eV_per_atom": -0.546, "structure_is_from": "the Materials Project"}], "energy_above_that_mixture_meV_per_atom": 44}, "notes_on_the_results": {"notes": ["The relaxed crystal is itself among the listed phases, one from Alexandria.", "No lower state came from starting with parallel spins."]}, "run_times": {"relaxation_and_ground_state": ["The learned potential PET-MAD, first guess at the structure, which DFT may not use (8 atoms): 19 s on 4 vCPUs (AMD EPYC).", "r²SCAN single point, 5 runs (8 atoms): from 9 s (72 k-points, spin-polarised) to 41 s (240 k-points, spin-polarised, light settings) on 4 vCPUs, summing to 1.7 min.", "r²SCAN relaxation (8 atoms, 240 k-points, 5 steps): 26 s on 4 vCPUs (Intel Xeon Platinum 8488C).", "r²SCAN single point with band energies (8 atoms, 288 k-points, bands at 262 k-points): 53 s on 4 vCPUs (Intel Xeon Platinum 8488C).", "Together these used 13 vCPU-minutes."]}}